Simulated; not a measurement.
{"material": "amorphous Al₀.₅Ga₀.₅O₁.₂₉N₀.₁₄ on Si", "family": "amorphous insulators on silicon, germanium and other cubic channels", "design": {"channel": "Si", "host": "Ga", "guest": "Al", "share": 0.5, "nitrogen": 0.1}, "what": "one periodic stack of amorphous Al₀.₅Ga₀.₅O₁.₂₉N₀.₁₄ and Si(001), with two interfaces", "formula": "Al29Ga29N10O88Si88", "method": "A stack is periodic, with two abrupt interfaces on Si(001), and has no native oxide, interlayer, hydrogen or fixed charge. The insulator has just enough extra anions to take the electrons of the faces' cut bonds. The insulator was melted and quenched between the faces by the learned potential PET-MAD, with every mass set to 25 u, under restraints that keep the channel whole, its back bonds free of anions, the anions apart and the film unpolarised. Then r²SCAN relaxed it for up to about eight steps at one k-point, with the channel's inner planes held, and lined up the two sides by the potentials at their atoms. The insulator's edges are medians over 6 cells of the glass alone, which PET-MAD quenched and r²SCAN relaxed. They are from PBE0 with 1/ε∞ of exact exchange, in one snapshot of PET-MAD's zero-point and 300 K vibrations. The channel's edges are HSE06's at r²SCAN's lattice, with the valence edge raised as spin–orbit coupling raises r²SCAN's. The code is our DFT code, but for the channel's lattice and spin–orbit shift and the glass's ε∞, which are VASP's.", "check_against_measurements": {"summary": "This method failed its check, against internal photoemission from one group on 12 channels and photoemission from seven groups on silicon. Between channels, a change in the insulator's conduction edge over the channel's valence edge was 0.68 eV off (root mean square), where 0.5 was allowed and predicting no change gives 0.70. A change of insulator was 0.69 eV off for electrons, against 0.64, and 0.87 for holes, against 0.92. Without silica, both were about twice as far off as predicting no change. Against internal photoemission, the conduction edges of insulators other than silica lay 0.5 eV too low on silicon, on average, and 0.5 eV too high on germanium. Barriers for holes were 0.7 eV too high on average, and Al₂O₃'s and HfO₂'s on silicon 0.9 to 2.3 eV too high. Nine of the alloy channels weren't compared, SiGe among them. The channel's gap, which the barrier for electrons subtracts, is unchecked, as are the density, the permittivity and the bonds.", "properties": {}}, "caveats": ["The potential feels no long-range field, and it sets where the ions near the interface end up, and so the interface's dipole. Melting eight pairs again in r²SCAN moved their mean barriers by up to 0.7 eV, and the standard errors leave that out.", "A stack has a gap if r²SCAN gives it over 0.3 eV at its one k-point. The others are averaged in, and the mean is unsound if they are the majority.", "By our own rule, a cell is partly crystallised if its cations' strongest Bragg peak is over half a perfect crystal's. Glassy ones have 0.15 to 0.4 of it, and some lie between.", "The hybrid's gaps of these glasses can miss those of real films by about 2 eV either way. Silica's is 9.9 eV against a measured 8.9 (Afanas'ev and Stesmans, 2000)."], "against_photoemission": "This very pair wasn't compared. In the check's Al₂O₃ on Si, the insulator's conduction edge over the channel's valence edge is 1.37 eV below the median of 4 series of measurements (whose values span 0.6 eV), and the barrier for holes is 1.87 eV above the median of 6 series of measurements (whose values span 1.0 eV). In the check's Al₂Hf₂O₇ on Si, the insulator's conduction edge over the channel's valence edge is 0.76 eV below one group's measured value, and the barrier for holes is 1.77 eV above one group's measured value. In the check's AlLaO₃ on Si, the insulator's conduction edge over the channel's valence edge is within 0.1 eV of one group's measured value, and the barrier for holes is 0.36 eV above what follows from that group's gap of the insulator. Nitrogen moves the valence edge, and this design may miss by another amount.", "this_stack": {"electron_barrier_ev": null, "hole_barrier_ev": null, "r2scan_gap_at_one_k_point_ev": 0.051}, "mean_of_all_stacks": {"electron_barrier_ev": null, "hole_barrier_ev": null, "percent_with_a_gap": 30.0}, "partly_crystallised": false, "strongest_bragg_peak_of_the_cations": 0.245, "mean_atom_of_the_channel_faces": {"bonds_to_insulator_anions": 2.0, "bonds_to_insulator_cations": 0.062, "bonds_along_the_face": 0.0, "share_with_under_four_bonds": 0.0}, "largest_force_left_ev_angstrom": 0.094, "quench_ps": 15.0, "structure_from_learned_potential": {"lattice_angstrom": [[10.88, 0.0, 0.0], [0.0, 10.88, 0.0], [0.0, 0.0, 32.798]], "sites_fractional": [["Si", 0.0208, 0.0232, 0.4215], ["Si", 0.2389, 0.2272, 0.4221], ["Si", 0.985, 0.4944, 0.4061], ["Si", 0.2845, 0.7851, 0.4197], ["Si", 0.4948, 0.9959, 0.4143], ["Si", 0.7838, 0.2828, 0.411], ["Si", 0.5285, 0.4805, 0.4149], ["Si", 0.7074, 0.7056, 0.4241], ["Si", 0.1311, 0.3689, 0.3752], ["Si", 0.3777, 0.1296, 0.3745], ["Si", 0.1266, 0.8755, 0.3778], ["Si", 0.3779, 0.6158, 0.3803], ["Si", 0.6379, 0.3725, 0.3672], ["Si", 0.8816, 0.1221, 0.3759], ["Si", 0.6267, 0.8655, 0.3771], ["Si", 0.8608, 0.6328, 0.3729], ["Si", 0.0027, 0.2478, 0.3325], ["Si", 0.2482, 0.0018, 0.3334], ["Si", 0.9998, 0.7536, 0.3341], ["Si", 0.2523, 0.5013, 0.3344], ["Si", 0.5002, 0.2494, 0.3312], ["Si", 0.7503, 0.9963, 0.3348], ["Si", 0.4983, 0.7447, 0.3344], ["Si", 0.754, 0.5055, 0.3287], ["Si", 0.125, 0.125, 0.2903], ["Si", 0.375, 0.375, 0.2903], ["Si", 0.125, 0.625, 0.2903], ["Si", 0.375, 0.875, 0.2903], ["Si", 0.625, 0.125, 0.2903], ["Si", 0.875, 0.375, 0.2903], ["Si", 0.625, 0.625, 0.2903], ["Si", 0.875, 0.875, 0.2903], ["Si", 0.0, 0.0, 0.2488], ["Si", 0.25, 0.25, 0.2488], ["Si", 0.0, 0.5, 0.2488], ["Si", 0.25, 0.75, 0.2488], ["Si", 0.5, 0.0, 0.2488], ["Si", 0.75, 0.25, 0.2488], ["Si", 0.5, 0.5, 0.2488], ["Si", 0.75, 0.75, 0.2488], ["Si", 0.125, 0.375, 0.2073], ["Si", 0.375, 0.125, 0.2073], ["Si", 0.125, 0.875, 0.2073], ["Si", 0.375, 0.625, 0.2073], ["Si", 0.625, 0.375, 0.2073], ["Si", 0.875, 0.125, 0.2073], ["Si", 0.625, 0.875, 0.2073], ["Si", 0.875, 0.625, 0.2073], ["Si", 0.0, 0.25, 0.1659], ["Si", 0.25, 0.0, 0.1659], ["Si", 0.0, 0.75, 0.1659], ["Si", 0.25, 0.5, 0.1659], ["Si", 0.5, 0.25, 0.1659], ["Si", 0.75, 0.0, 0.1659], ["Si", 0.5, 0.75, 0.1659], ["Si", 0.75, 0.5, 0.1659], ["Si", 0.125, 0.125, 0.1244], ["Si", 0.375, 0.375, 0.1244], ["Si", 0.125, 0.625, 0.1244], ["Si", 0.375, 0.875, 0.1244], ["Si", 0.625, 0.125, 0.1244], ["Si", 0.875, 0.375, 0.1244], ["Si", 0.625, 0.625, 0.1244], ["Si", 0.875, 0.875, 0.1244], ["Si", 0.9947, 0.0057, 0.0808], ["Si", 0.2529, 0.2438, 0.0835], ["Si", 0.0037, 0.4993, 0.0834], ["Si", 0.2406, 0.7581, 0.0821], ["Si", 0.5028, 0.0019, 0.0832], ["Si", 0.7444, 0.2529, 0.0806], ["Si", 0.4962, 0.5073, 0.083], ["Si", 0.7518, 0.7494, 0.0827], ["Si", 0.1178, 0.3581, 0.0437], ["Si", 0.3856, 0.1304, 0.0409], ["Si", 0.1289, 0.8938, 0.038], ["Si", 0.3629, 0.6284, 0.0424], ["Si", 0.6284, 0.3966, 0.0402], ["Si", 0.855, 0.1143, 0.037], ["Si", 0.622, 0.8724, 0.0423], ["Si", 0.894, 0.6394, 0.0425], ["Si", 0.9681, 0.2576, 0.0], ["Si", 0.2866, 0.992, 0.9963], ["Si", 0.9876, 0.7877, 0.9965], ["Si", 0.2565, 0.4737, 0.0062], ["Si", 0.4831, 0.2872, 0.0022], ["Si", 0.7484, 0.9629, 0.9913], ["Si", 0.4763, 0.7691, 0.0032], ["Si", 0.7926, 0.4994, 0.0021], ["O", 0.3356, 0.9886, 0.5114], ["O", 0.0527, 0.5168, 0.6664], ["O", 0.4735, 0.2991, 0.7849], ["O", 0.6894, 0.9842, 0.9464], ["Ga", 0.9553, 0.7185, 0.7807], ["Al", 0.1165, 0.5053, 0.5761], ["O", 0.2235, 0.7547, 0.7536], ["N", 0.008, 0.2334, 0.9501], ["O", 0.8207, 0.0689, 0.5383], ["O", 0.5869, 0.0492, 0.7487], ["O", 0.9459, 0.2942, 0.5], ["O", 0.5115, 0.3692, 0.4499], ["Ga", 0.5769, 0.3414, 0.8292], ["Ga", 0.9521, 0.496, 0.7099], ["O", 0.5448, 0.245, 0.9596], ["Ga", 0.7672, 0.5004, 0.9081], ["Al", 0.3938, 0.5374, 0.7044], ["O", 0.3887, 0.6417, 0.903], ["O", 0.8433, 0.8048, 0.5483], ["O", 0.7359, 0.4093, 0.7715], ["N", 0.616, 0.5857, 0.4421], ["Ga", 0.7748, 0.6871, 0.5131], ["Ga", 0.6128, 0.9181, 0.9011], ["O", 0.0987, 0.039, 0.8116], ["Ga", 0.4577, 0.0207, 0.7129], ["O", 0.1323, 0.1232, 0.4227], ["O", 0.0911, 0.1004, 0.7237], ["O", 0.8713, 0.3728, 0.9999], ["O", 0.7341, 0.2612, 0.4584], ["Ga", 0.7406, 0.1036, 0.7269], ["O", 0.3782, 0.8744, 0.9876], ["O", 0.9352, 0.8734, 0.7646], ["O", 0.4194, 0.4968, 0.5086], ["O", 0.9758, 0.8827, 0.6144], ["O", 0.4092, 0.1721, 0.6916], ["Al", 0.3148, 0.6573, 0.6248], ["Al", 0.5676, 0.5211, 0.4939], ["N", 0.2001, 0.7736, 0.6492], ["O", 0.6492, 0.7447, 0.8912], ["O", 0.981, 0.3464, 0.7364], ["O", 0.5982, 0.4919, 0.9218], ["O", 0.6863, 0.7459, 0.6611], ["Al", 0.5774, 0.2331, 0.4735], ["Al", 0.5395, 0.6439, 0.9183], ["Al", 0.1697, 0.6131, 0.7672], ["O", 0.5496, 0.7119, 0.9658], ["O", 0.4943, 0.2967, 0.8773], ["Al", 0.5938, 0.329, 0.9188], ["O", 0.8677, 0.8732, 0.9863], ["O", 0.3956, 0.886, 0.4252], ["O", 0.2329, 0.7731, 0.4649], ["Ga", 0.7774, 0.0796, 0.8294], ["O", 0.2729, 0.1527, 0.8626], ["Ga", 0.9567, 0.1175, 0.5124], ["O", 0.7221, 0.9353, 0.8524], ["O", 0.6739, 0.2431, 0.701], ["O", 0.335, 0.196, 0.567], ["O", 0.7701, 0.7678, 0.4638], ["O", 0.0276, 0.6403, 0.5898], ["Al", 0.3259, 0.375, 0.7836], ["Ga", 0.1796, 0.4095, 0.6515], ["O", 0.3058, 0.4134, 0.8333], ["O", 0.5288, 0.9491, 0.6669], ["Al", 0.6431, 0.0399, 0.6415], ["O", 0.1839, 0.0853, 0.6296], ["Ga", 0.0501, 0.6784, 0.6451], ["O", 0.9103, 0.1236, 0.8678], ["O", 0.2644, 0.5765, 0.5829], ["O", 0.2111, 0.256, 0.7776], ["Ga", 0.2583, 0.5543, 0.9127], ["Al", 0.5286, 0.2715, 0.6725], ["O", 0.0082, 0.3903, 0.8895], ["Ga", 0.2656, 0.7985, 0.7035], ["N", 0.146, 0.4913, 0.5203], ["N", 0.5148, 0.428, 0.6959], ["O", 0.4543, 0.7344, 0.6105], ["O", 0.1973, 0.2893, 0.6908], ["O", 0.2901, 0.5031, 0.7502], ["O", 0.0715, 0.7483, 0.516], ["O", 0.4212, 0.7056, 0.6973], ["O", 0.1757, 0.5112, 0.9644], ["Ga", 0.1121, 0.3622, 0.9363], ["O", 0.9195, 0.4259, 0.8174], ["Ga", 0.0264, 0.9908, 0.8613], ["Al", 0.3039, 0.5732, 0.5299], ["Al", 0.0045, 0.7913, 0.5637], ["O", 0.8078, 0.5608, 0.9574], ["O", 0.3514, 0.7358, 0.5321], ["Al", 0.0135, 0.525, 0.8555], ["N", 0.6218, 0.6347, 0.5361], ["O", 0.585, 0.91, 0.5379], ["O", 0.7898, 0.5102, 0.6968], ["Al", 0.3322, 0.3054, 0.8711], ["Ga", 0.3063, 0.0113, 0.9012], ["O", 0.6795, 0.4106, 0.5151], ["O", 0.1522, 0.8877, 0.5636], ["O", 0.0659, 0.5715, 0.438], ["N", 0.8516, 0.1291, 0.7747], ["Ga", 0.5274, 0.7804, 0.6593], ["O", 0.2612, 0.2449, 0.4732], ["Ga", 0.7893, 0.7666, 0.8567], ["O", 0.7598, 0.3202, 0.9062], ["O", 0.7697, 0.0154, 0.6787], ["O", 0.3694, 0.3831, 0.9916], ["O", 0.6368, 0.1753, 0.8222], ["Ga", 0.0423, 0.6023, 0.491], ["O", 0.5639, 0.1759, 0.6255], ["O", 0.8013, 0.6812, 0.8032], ["Ga", 0.2393, 0.1172, 0.6828], ["O", 0.3006, 0.965, 0.7043], ["O", 0.375, 0.0613, 0.7885], ["Ga", 0.8745, 0.3071, 0.7797], ["Al", 0.7819, 0.5202, 0.8154], ["Al", 0.2736, 0.1379, 0.5172], ["O", 0.7187, 0.943, 0.6075], ["O", 0.263, 0.3786, 0.9116], ["Ga", 0.6662, 0.4132, 0.7201], ["Al", 0.9126, 0.2567, 0.9032], ["Al", 0.0742, 0.7735, 0.9017], ["O", 0.8573, 0.5883, 0.8697], ["O", 0.3003, 0.5308, 0.6605], ["Al", 0.4937, 0.2402, 0.5752], ["N", 0.1291, 0.3564, 0.6017], ["O", 0.7546, 0.5277, 0.6106], ["Al", 0.1794, 0.2045, 0.5881], ["Al", 0.8222, 0.394, 0.4872], ["O", 0.5356, 0.1756, 0.526], ["O", 0.6537, 0.4788, 0.8431], ["N", 0.116, 0.1639, 0.5365], ["O", 0.1164, 0.6189, 0.8889], ["Ga", 0.6479, 0.4891, 0.571], ["O", 0.8781, 0.5503, 0.5013], ["N", 0.5403, 0.073, 0.4563], ["Al", 0.7487, 0.939, 0.5541], ["O", 0.2614, 0.0565, 0.9527], ["O", 0.0502, 0.76, 0.9531], ["O", 0.0756, 0.6225, 0.8126], ["Al", 0.5009, 0.0176, 0.5069], ["O", 0.899, 0.7149, 0.6648], ["Al", 0.1139, 0.2568, 0.7346], ["Al", 0.5134, 0.1352, 0.7885], ["Al", 0.242, 0.1188, 0.8097], ["Ga", 0.509, 0.7544, 0.5532], ["Ga", 0.9999, 0.0226, 0.7643], ["Ga", 0.1461, 0.9202, 0.6183], ["Ga", 0.8286, 0.8676, 0.6472], ["Al", 0.7719, 0.6105, 0.6537], ["O", 0.526, 0.389, 0.5881], ["O", 0.0221, 0.6156, 0.7402], ["O", 0.1588, 0.9168, 0.8885], ["O", 0.8773, 0.3999, 0.4291], ["O", 0.9762, 0.0122, 0.4681], ["O", 0.4589, 0.9638, 0.8892], ["Al", 0.229, 0.8364, 0.5154], ["O", 0.9507, 0.8326, 0.8687], ["Ga", 0.1117, 0.3261, 0.5101]]}, "structure_after_r2scan": {"lattice_angstrom": [[10.88, 0.0, 0.0], [0.0, 10.88, 0.0], [0.0, 0.0, 32.798]], "sites_fractional": [["Si", 0.0195, 0.0186, 0.4195], ["Si", 0.2341, 0.2249, 0.42], ["Si", 0.982, 0.4904, 0.4047], ["Si", 0.282, 0.7827, 0.4182], ["Si", 0.4913, 0.9932, 0.4131], ["Si", 0.7811, 0.2786, 0.4094], ["Si", 0.5278, 0.4802, 0.413], ["Si", 0.7076, 0.7042, 0.4229], ["Si", 0.1289, 0.3675, 0.374], ["Si", 0.3763, 0.1285, 0.3736], ["Si", 0.1253, 0.8722, 0.3769], ["Si", 0.3753, 0.6138, 0.3801], ["Si", 0.6359, 0.3693, 0.3662], ["Si", 0.8797, 0.1186, 0.3752], ["Si", 0.6262, 0.8638, 0.3772], ["Si", 0.8593, 0.6313, 0.3728], ["Si", 0.0007, 0.2455, 0.3321], ["Si", 0.2464, 0.0005, 0.333], ["Si", 0.9983, 0.7516, 0.3334], ["Si", 0.2512, 0.5002, 0.3337], ["Si", 0.4983, 0.2477, 0.3304], ["Si", 0.7482, 0.994, 0.3341], ["Si", 0.4975, 0.7436, 0.3344], ["Si", 0.7528, 0.5041, 0.3285], ["Si", 0.125, 0.125, 0.2903], ["Si", 0.375, 0.375, 0.2903], ["Si", 0.125, 0.625, 0.2903], ["Si", 0.375, 0.875, 0.2903], ["Si", 0.625, 0.125, 0.2903], ["Si", 0.875, 0.375, 0.2903], ["Si", 0.625, 0.625, 0.2903], ["Si", 0.875, 0.875, 0.2903], ["Si", 0.0, 0.0, 0.2488], ["Si", 0.25, 0.25, 0.2488], ["Si", 0.0, 0.5, 0.2488], ["Si", 0.25, 0.75, 0.2488], ["Si", 0.5, 0.0, 0.2488], ["Si", 0.75, 0.25, 0.2488], ["Si", 0.5, 0.5, 0.2488], ["Si", 0.75, 0.75, 0.2488], ["Si", 0.125, 0.375, 0.2073], ["Si", 0.375, 0.125, 0.2073], ["Si", 0.125, 0.875, 0.2073], ["Si", 0.375, 0.625, 0.2073], ["Si", 0.625, 0.375, 0.2073], ["Si", 0.875, 0.125, 0.2073], ["Si", 0.625, 0.875, 0.2073], ["Si", 0.875, 0.625, 0.2073], ["Si", 0.0, 0.25, 0.1659], ["Si", 0.25, 0.0, 0.1659], ["Si", 0.0, 0.75, 0.1659], ["Si", 0.25, 0.5, 0.1659], ["Si", 0.5, 0.25, 0.1659], ["Si", 0.75, 0.0, 0.1659], ["Si", 0.5, 0.75, 0.1659], ["Si", 0.75, 0.5, 0.1659], ["Si", 0.125, 0.125, 0.1244], ["Si", 0.375, 0.375, 0.1244], ["Si", 0.125, 0.625, 0.1244], ["Si", 0.375, 0.875, 0.1244], ["Si", 0.625, 0.125, 0.1244], ["Si", 0.875, 0.375, 0.1244], ["Si", 0.625, 0.625, 0.1244], ["Si", 0.875, 0.875, 0.1244], ["Si", 0.9952, 0.0045, 0.0806], ["Si", 0.2532, 0.2435, 0.0833], ["Si", 0.0039, 0.499, 0.0834], ["Si", 0.2419, 0.7569, 0.082], ["Si", 0.5035, 0.0011, 0.0829], ["Si", 0.7454, 0.2518, 0.0807], ["Si", 0.4966, 0.5062, 0.083], ["Si", 0.7525, 0.7491, 0.0828], ["Si", 0.1174, 0.3577, 0.0433], ["Si", 0.3866, 0.1303, 0.0404], ["Si", 0.1297, 0.8923, 0.0377], ["Si", 0.3634, 0.6268, 0.0419], ["Si", 0.6293, 0.3951, 0.0405], ["Si", 0.8555, 0.1138, 0.0365], ["Si", 0.6221, 0.8702, 0.0417], ["Si", 0.8946, 0.6387, 0.0424], ["Si", 0.968, 0.2576, 0.0001], ["Si", 0.2874, 0.9905, 0.9967], ["Si", 0.9886, 0.7858, 0.9968], ["Si", 0.2585, 0.4712, 0.0062], ["Si", 0.4853, 0.2867, 0.0021], ["Si", 0.7505, 0.9612, 0.9919], ["Si", 0.4761, 0.7672, 0.0027], ["Si", 0.7919, 0.4981, 0.0032], ["O", 0.3325, 0.9828, 0.5106], ["O", 0.0499, 0.5099, 0.6656], ["O", 0.4753, 0.2906, 0.782], ["O", 0.6905, 0.9824, 0.9465], ["Ga", 0.9545, 0.7115, 0.7804], ["Al", 0.1098, 0.4964, 0.5747], ["O", 0.2199, 0.7433, 0.7508], ["N", 0.0101, 0.2304, 0.9501], ["O", 0.8185, 0.0599, 0.536], ["O", 0.5857, 0.0424, 0.7463], ["O", 0.9444, 0.2863, 0.4974], ["O", 0.5131, 0.3722, 0.4503], ["Ga", 0.5729, 0.334, 0.828], ["Ga", 0.947, 0.488, 0.7088], ["O", 0.5468, 0.2452, 0.9593], ["Ga", 0.7717, 0.4974, 0.91], ["Al", 0.3916, 0.5297, 0.7023], ["O", 0.3886, 0.6369, 0.9013], ["O", 0.8387, 0.7953, 0.5472], ["O", 0.7425, 0.4083, 0.7678], ["N", 0.6145, 0.5844, 0.4404], ["Ga", 0.7702, 0.6779, 0.5114], ["Ga", 0.6137, 0.9133, 0.9019], ["O", 0.0983, 0.0328, 0.811], ["Ga", 0.4565, 0.0133, 0.7108], ["O", 0.1315, 0.118, 0.4218], ["O", 0.0913, 0.0926, 0.7224], ["O", 0.8698, 0.3714, 0.9969], ["O", 0.7314, 0.2548, 0.4568], ["Ga", 0.741, 0.0958, 0.7249], ["O", 0.3784, 0.8729, 0.9868], ["O", 0.9396, 0.865, 0.7627], ["O", 0.416, 0.4889, 0.5093], ["O", 0.9718, 0.8756, 0.6124], ["O", 0.4072, 0.1635, 0.6889], ["Al", 0.3102, 0.6502, 0.623], ["Al", 0.5619, 0.509, 0.4912], ["N", 0.196, 0.7665, 0.6474], ["O", 0.6496, 0.7414, 0.8905], ["O", 0.9813, 0.339, 0.7351], ["O", 0.6005, 0.4893, 0.919], ["O", 0.6824, 0.7353, 0.656], ["Al", 0.5751, 0.2297, 0.4728], ["Al", 0.5393, 0.6406, 0.9173], ["Al", 0.1666, 0.6031, 0.7659], ["O", 0.5465, 0.7116, 0.9641], ["O", 0.4964, 0.2892, 0.8769], ["Al", 0.5963, 0.3261, 0.918], ["O", 0.8692, 0.8711, 0.9851], ["O", 0.3919, 0.8843, 0.4246], ["O", 0.2281, 0.7703, 0.4633], ["Ga", 0.7785, 0.0748, 0.8287], ["O", 0.2745, 0.146, 0.8618], ["Ga", 0.9547, 0.1101, 0.5104], ["O", 0.7238, 0.931, 0.8521], ["O", 0.672, 0.2349, 0.699], ["O", 0.3308, 0.191, 0.5658], ["O", 0.7677, 0.7645, 0.4636], ["O", 0.0232, 0.6329, 0.5887], ["Al", 0.3274, 0.3654, 0.7815], ["Ga", 0.1757, 0.4017, 0.6504], ["O", 0.313, 0.4029, 0.8314], ["O", 0.5267, 0.9407, 0.6646], ["Al", 0.6409, 0.0323, 0.6392], ["O", 0.1801, 0.0773, 0.6281], ["Ga", 0.0468, 0.6707, 0.6439], ["O", 0.912, 0.1194, 0.8675], ["O", 0.2575, 0.5687, 0.5818], ["O", 0.2106, 0.248, 0.7765], ["Ga", 0.2584, 0.5506, 0.9123], ["Al", 0.5266, 0.2643, 0.6704], ["O", 0.0106, 0.3859, 0.8889], ["Ga", 0.2635, 0.7904, 0.7015], ["N", 0.1415, 0.4828, 0.5192], ["N", 0.5132, 0.4209, 0.6938], ["O", 0.4485, 0.7275, 0.608], ["O", 0.1962, 0.2809, 0.6893], ["O", 0.2892, 0.4941, 0.7486], ["O", 0.0677, 0.7394, 0.515], ["O", 0.4193, 0.6974, 0.6947], ["O", 0.1782, 0.5072, 0.9635], ["Ga", 0.1144, 0.3581, 0.9364], ["O", 0.9169, 0.4198, 0.817], ["Ga", 0.0267, 0.9852, 0.8614], ["Al", 0.2976, 0.5648, 0.5289], ["Al", 0.9998, 0.7833, 0.5622], ["O", 0.8025, 0.5639, 0.9587], ["O", 0.3456, 0.7275, 0.5305], ["Al", 0.0121, 0.5193, 0.8553], ["N", 0.6173, 0.6254, 0.5338], ["O", 0.5812, 0.9013, 0.5352], ["O", 0.7876, 0.4996, 0.6924], ["Al", 0.3342, 0.2986, 0.8707], ["Ga", 0.3072, 0.0048, 0.9018], ["O", 0.6769, 0.4012, 0.5138], ["O", 0.1485, 0.8797, 0.562], ["O", 0.0634, 0.5637, 0.4375], ["N", 0.8512, 0.1223, 0.7732], ["Ga", 0.5243, 0.7725, 0.6564], ["O", 0.2535, 0.2431, 0.4722], ["Ga", 0.7888, 0.7625, 0.8563], ["O", 0.7623, 0.3181, 0.9052], ["O", 0.7672, 0.0062, 0.6763], ["O", 0.3709, 0.3816, 0.9903], ["O", 0.6367, 0.1688, 0.8205], ["Ga", 0.0373, 0.5942, 0.4901], ["O", 0.5605, 0.1676, 0.6236], ["O", 0.8008, 0.6768, 0.8028], ["Ga", 0.2365, 0.1086, 0.6813], ["O", 0.2996, 0.9567, 0.7026], ["O", 0.3745, 0.0548, 0.787], ["Ga", 0.8749, 0.3011, 0.7789], ["Al", 0.7803, 0.5149, 0.8144], ["Al", 0.2702, 0.1313, 0.516], ["O", 0.715, 0.936, 0.6048], ["O", 0.2622, 0.3749, 0.9098], ["Ga", 0.6649, 0.4049, 0.7179], ["Al", 0.915, 0.253, 0.9032], ["Al", 0.0747, 0.7686, 0.9018], ["O", 0.855, 0.5811, 0.869], ["O", 0.2961, 0.5242, 0.659], ["Al", 0.4899, 0.2338, 0.5739], ["N", 0.1247, 0.3486, 0.6009], ["O", 0.7577, 0.5203, 0.6063], ["Al", 0.1745, 0.1973, 0.5865], ["Al", 0.8196, 0.3857, 0.4855], ["O", 0.5329, 0.1697, 0.5252], ["O", 0.6455, 0.4752, 0.8379], ["N", 0.1128, 0.1568, 0.5351], ["O", 0.1161, 0.615, 0.8879], ["Ga", 0.6453, 0.481, 0.5685], ["O", 0.8736, 0.5415, 0.5002], ["N", 0.5341, 0.0725, 0.4551], ["Al", 0.7448, 0.9302, 0.5514], ["O", 0.2615, 0.054, 0.9525], ["O", 0.0507, 0.7552, 0.9531], ["O", 0.0749, 0.6133, 0.8116], ["Al", 0.4974, 0.0125, 0.5052], ["O", 0.8954, 0.7081, 0.663], ["Al", 0.1136, 0.2491, 0.7334], ["Al", 0.5141, 0.1271, 0.7867], ["Al", 0.2422, 0.1112, 0.8092], ["Ga", 0.5044, 0.745, 0.5501], ["Ga", 0.9997, 0.0161, 0.7636], ["Ga", 0.1422, 0.9125, 0.6164], ["Ga", 0.824, 0.8599, 0.6445], ["Al", 0.7712, 0.6014, 0.65], ["O", 0.5255, 0.3813, 0.5877], ["O", 0.0166, 0.6058, 0.7397], ["O", 0.1596, 0.9113, 0.8882], ["O", 0.8735, 0.396, 0.4275], ["O", 0.9766, 0.0046, 0.4664], ["O", 0.4598, 0.9578, 0.8891], ["Al", 0.2246, 0.8294, 0.5138], ["O", 0.9514, 0.8262, 0.8682], ["Ga", 0.1111, 0.3178, 0.5066]]}, "definitions": "The barrier for holes is the channel's valence edge less the insulator's, and that for electrons is the insulator's conduction edge less the channel's. By our own rule, the glass's valence edge passes over one filled level for every 20 anions, which in oxides usually puts it 0.2 to 0.7 eV under the highest, and with nitrogen can put it further. Its conduction edge passes over up to as many empty levels that are spread over fewer than ten atoms.", "notes_on_the_results": {"why_null": "Most of this design's stacks have no gap, so charge can cross their interfaces and pin the line-up. The mean barriers are left null, as are those of each stack with no gap."}, "run_times": ["r²SCAN and HSE06 on the channel's crystal in our DFT code (8 atoms): 26 s on 16 vCPUs (Intel Xeon).", "melt, quench and vibrations of the glass with PET-MAD, 6 runs (126 atoms): 3,796 to 3,954 s each on 4 vCPUs (AMD EPYC).", "r²SCAN relaxation of the glass in our DFT code, 6 runs (126 atoms): 141 to 302 s each on 16 vCPUs (AMD EPYC).", "levels of the glass in our DFT code, once with HSE06 and twice with dielectric-dependent PBE0, 6 runs (126 atoms): 407 to 602 s each on 16 vCPUs (AMD EPYC).", "melt and quench of the insulator on the channel with PET-MAD, 10 runs (244 atoms): 1,131 to 1,887 s each on 16 vCPUs (AMD EPYC, Intel Xeon).", "r²SCAN relaxation of the stack in our DFT code, 10 runs (244 atoms): 132 to 351 s each on 16 vCPUs (AMD EPYC, Intel Xeon)."]}